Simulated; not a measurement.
{"property": "capture of carriers at a defect's level", "host": "4H-SiC", "formula": "SiC", "space_group": "P6_3mc", "defect": "Rh on a site of Si", "symbol": "Rh_Si", "level": "(0/-1)", "lies_on": "the hexagonal site of Si", "series": ["Capture at the levels of Rh_Si in 4H-SiC", "Capture at the (0/-1) level of Rh_Si in 4H-SiC, alone and with a neighbouring defect", "Capture at the (0/-1) level of defects on a site of Si in 4H-SiC", "Capture at the (0/-1) level of Rh on a group-IV site, in several hosts"], "method": "Every value is calculated by DFT, and not measured, in our plane-wave PAW DFT code. Each is under its method's name: the screened hybrid HSE06; DD-r²SCAN, which is r²SCAN with a share of 1/ε∞ = 0.151 of unscreened exact exchange; the middle-range hybrid HISS; or plain r²SCAN, whose gap is too narrow. The cell has 160 sites, on r²SCAN's lattice, with a shifted 2×2×2 k-mesh and smooth cutoffs centred on 390 eV (HSE06 and HISS) and 450 eV (DD-r²SCAN and r²SCAN). Each charge's start came from a search of many sites, shapes and spins in r²SCAN and HSE06. HSE06 relaxed those starts. To find two states that a downhill path joins, one charge's structure is then given the other charge and relaxed. Each method relaxed both states at those spins, and followed each along the line through the minima, with closed shells kept unpolarised. Lower electronic states were searched for at both minima's structures, and not at the other points. The points take a looser SCF tolerance than the default, which moved a test's energy by under 0.2 meV. Where the carrier leaves its orbital on the defect, the difference of the two curves is extended as a straight line. Levels have Kumagai and Oba's correction (Phys. Rev. B 89, 195205), and count from that method's own band edges. The ions beyond the cell are added, as a second vibration that a point charge displaces, to the relaxation energies, Huang–Rhys factors, light, barriers and cross-sections. Cross-sections follow Alkauskas, Yan and Van de Walle (Phys. Rev. B 90, 075202), on each method's anharmonic curves. All take HSE06's electron–phonon coupling with the bands within 26 meV of the edge, uncorrected for the cell's charge, and a point charge's Sommerfeld factor at HSE06's harmonic mean mass. That analysis is by our own code. There is no spin–orbit coupling, dispersion term, vibrational entropy or narrowing of the gap by vibrations.", "lab_check": {"result": "This kind missed most of the marks that were set before it was compared with measurements. Only its levels passed. The figures are HSE06's, mostly for Si, Ge and GaN, and no gate oxide or silicon nitride was checked.", "levels": "Passed in HSE06 and DD-r²SCAN, and missed in the other two. 55 of 57 were found, and missed by 0.13 eV on average (10% of the gap), and by up to 0.67. DD-r²SCAN's missed by 0.13, HISS's by 0.18 and r²SCAN's by 0.28. Differences within a host missed by 0.14 eV, which is 90% of their mean size, though those over 0.2 eV had the right sign in 93% of pairs. The only three in oxides (Ga₂O₃ and ZnO) were all about 0.4 eV too shallow (34 to 71% of their depth). HSE06's gaps of GaN and AlN are 8% too narrow, and the other hybrids' 5 to 16% too wide. Oxides' gaps may be further off.", "relaxation_energies": "Missed. 20 were too large by 0.17 eV on average (53% of the measured mean), as an offset and not a factor, and the other hybrids' were larger still. In GaN about 0.07 eV of that comes from how the measured ones are defined. Changes within a host were good to 28%, and those over 0.1 eV had the right sign in 96% of pairs. Ten phonon energies were 37% too low, largely as they leave out the ions beyond the cell.", "light": "Missed. All 16 energies were too low, by 0.45 eV on average (17%; DD-r²SCAN's missed by 12% and HISS's by 11%) and by up to 1.3 in ZnO, though changes over 0.2 eV within a host all had the right sign. Ten widths in GaN were within 11% on average, but their order was unreliable.", "cross_sections": "Missed badly. 30 of 44 got a value. The 16 that release under three times their relaxation energy were off by a median factor of 10, and by up to 10⁵. The other 14 were off by a median factor of about 6,000, and by up to 10¹⁰ or more, nearly all too low, as were all 7 at attractive centres.", "barriers": "Missed. The cross-sections' own had a value for only 11, which missed by 0.02 eV on average, or as much as their size. Of the 16 classical barriers on the curves, 8 were under 0.1 eV, and the rest were 0.12 to 2.3 eV. So a high barrier or a small cross-section here doesn't show that the real capture is slow."}, "known_error": "A random sample, of 69 levels of 25 defects, was repeated in HSE06 in a cell about twice as large, at one k-point. In gaps over 2 eV the levels moved by 0.3% of the gap on average, the relaxation energies by 1.5% of their mean and the barriers by 5% of theirs. In narrower gaps those were 1.3%, 7% and 27%, the last mostly in a few cases. Cross-sections typically moved under twofold, but at worst by over 10⁵ (in Ge). By the later, fuller set of those repeats, about one in nine distances between the minima, and one in seven Huang–Rhys factors, moved by 10% or more. Searching 26 crossings in all coordinates changed their barriers by about 20% of their mean, and lowered 5 by over 0.1 eV. In a small cell, VASP's HSE06 repeated 172 sums of the two relaxation energies to 0.3% of their mean in the wider gaps, and to 0.5% in the narrower. In one more it ended in another electronic state, and was 55% higher. A barrier that rests on an extended curve is rough. Searching 47 defects again, with three times the random moves, found a state that was over 0.1 eV lower at 5 of their 154 stable charges (3%), all in oxides.", "definitions": "Q is the mass-weighted distance along the straight line from the higher charge's minimum (x = 0) to the lower's (x = 1). A charge's relaxation energy is its energy at the other's structure above its own minimum. Its phonon energy is from the cell's curvature along Q about that minimum, and its Huang–Rhys factor counts the phonons in its relaxation. A barrier on the curves is the least classical energy at which the two states meet, with the carrier at its band's edge. Tunnelling or a crossing off the line can make a real activation energy far lower, and a repulsive centre's field adds to it. Marcus's is (released − λ)²/4λ, for the mean relaxation energy λ, where the two are within twofold. A capture is inverted if it releases more than the final charge's relaxation energy. Light's energies are vertical ones, between the level and that band's edge. They're given where they lie in the gap and both charges keep the carrier on the defect, and don't show that it glows. A width is at half height, for a Gaussian. It takes one vibration along the line for all those in the cell, and so is narrower than they would give wherever soft and stiff ones both take part. A cross-section is for direct capture by many phonons alone, into one final structure, and is the coefficient over √(3kT/m), with the density-of-states mass. It leaves out capture through excited or hydrogen-like states, other vibrations, Auger capture and light, so a real one can be far larger. The carrier is taken to be in its band, though many oxides trap holes by themselves. A host's atom between the sites, with an empty site beside it, has sometimes just swung aside by about 1 Å, with its bonds whole. A small v is a vacancy.", "band_gap_eV": {"HSE06": 3.14, "DD-r²SCAN": 3.5, "HISS": 3.68, "r²SCAN": 2.61}, "level_above_valence_band_eV": {"HSE06": 2.14, "DD-r²SCAN": 2.28, "HISS": 2.36, "r²SCAN": 1.83}, "distance_between_the_minima_u½Å": {"HSE06": 0.75, "DD-r²SCAN": 0.7, "HISS": 0.75, "r²SCAN": 0.69}, "longest_move_of_an_atom_Å": {"HSE06": 0.08, "DD-r²SCAN": 0.09, "HISS": 0.09, "r²SCAN": 0.08}, "part_of_each_relaxation_energy_from_ions_beyond_the_cell_eV": 0.09, "states": [{"charge": 0, "net_spin_μB": 1, "structure_in_HSE06": "One Rh lies on a 4-fold site of Si, with 4 C at 1.98 to 2.06 Å.", "relaxation_energy_eV": {"HSE06": 0.31, "DD-r²SCAN": 0.32, "HISS": 0.35, "r²SCAN": 0.28}, "phonon_energy_meV": {"HSE06": 57, "DD-r²SCAN": 62, "HISS": 63, "r²SCAN": 58}, "Huang_Rhys_factor": {"HSE06": 4.7, "DD-r²SCAN": 4.4, "HISS": 5.0, "r²SCAN": 4.1}}, {"charge": -1, "net_spin_μB": 2, "structure_in_HSE06": "One Rh lies on a 4-fold site of Si, with 4 C at 2.01 to 2.08 Å.", "relaxation_energy_eV": {"HSE06": 0.32, "DD-r²SCAN": 0.33, "HISS": 0.36, "r²SCAN": 0.29}, "phonon_energy_meV": {"HSE06": 59, "DD-r²SCAN": 64, "HISS": 64, "r²SCAN": 60}, "Huang_Rhys_factor": {"HSE06": 4.6, "DD-r²SCAN": 4.4, "HISS": 5.0, "r²SCAN": 4.0}}], "electron_capture": {"reaction": "Rh_Si(0) + e⁻ → Rh_Si(-1)", "centre": "neutral", "energy_released_eV": {"HSE06": 1.0, "DD-r²SCAN": 1.22, "HISS": 1.32, "r²SCAN": 0.78}, "barrier_rests_on_an_extended_curve_in": "HSE06, DD-r²SCAN, HISS and r²SCAN", "Marcus's_barrier_eV": {"HSE06": 0.37, "DD-r²SCAN": 0.63, "HISS": 0.64, "r²SCAN": 0.21}, "emitted_light_eV": {"HSE06": 0.68, "DD-r²SCAN": 0.9, "HISS": 0.96, "r²SCAN": 0.49}, "its_width_at_0_K_eV": {"HSE06": 0.36, "DD-r²SCAN": 0.38, "HISS": 0.39, "r²SCAN": 0.35}, "absorbed_light_that_frees_the_carrier_eV": {"HSE06": 1.31, "DD-r²SCAN": 1.54, "HISS": 1.67, "r²SCAN": 1.06}, "doubts_on_the_cross_section": "In HSE06 the capture releases over three times its relaxation energy, where one vibration gives far too little, and other routes usually take over.", "direct_multiphonon_cross_section_at_300_K_cm²": {"HSE06": 1.8e-17, "DD-r²SCAN": 1.1e-18, "HISS": 7.8e-19, "r²SCAN": 1.3e-16}, "its_range_among_the_hybrids_in_decades": 1.4, "in_HSE06": {"coupling_eV_per_u½Å": 0.047, "coupling_taken_at": "Rh_Si(-1)", "Sommerfeld_factor_at_300_K": 1.0, "coefficient_at_300_K_cm³_per_s": 3.6e-10, "cross_section_cm²": {"150 K": 1.8e-17, "450 K": 2.6e-17}, "its_activation_energy_near_300_K_eV": 0.01}}, "hole_capture": {"reaction": "Rh_Si(-1) + h⁺ → Rh_Si(0)", "centre": "attractive", "energy_released_eV": {"HSE06": 2.14, "DD-r²SCAN": 2.28, "HISS": 2.36, "r²SCAN": 1.83}, "barrier_rests_on_an_extended_curve_in": "HSE06, DD-r²SCAN, HISS and r²SCAN", "barrier_on_the_curves_eV": {"HSE06": "over 2.5", "DD-r²SCAN": "over 2.5", "HISS": "over 2.5"}, "Marcus's_barrier_eV": {"HSE06": "over 2.5", "DD-r²SCAN": "over 2.5", "HISS": "over 2.5", "r²SCAN": 2.11}, "emitted_light_eV": {"HSE06": 1.83, "DD-r²SCAN": 1.96, "HISS": 2.01, "r²SCAN": 1.55}, "its_width_at_0_K_eV": {"HSE06": 0.36, "DD-r²SCAN": 0.37, "HISS": 0.39, "r²SCAN": 0.35}, "absorbed_light_that_frees_the_carrier_eV": {"HSE06": 2.46, "DD-r²SCAN": 2.6, "HISS": 2.73, "r²SCAN": 2.12}, "doubts_on_the_cross_section": "In HSE06 the capture releases over three times its relaxation energy, where one vibration gives far too little, and other routes usually take over. An attractive centre often captures much faster through its hydrogen-like states.", "direct_multiphonon_cross_section_at_300_K_cm²": {"HSE06": "under 1e-24", "DD-r²SCAN": "under 1e-24", "HISS": "under 1e-24", "r²SCAN": 2.3e-23}, "in_HSE06": {"coupling_eV_per_u½Å": 0.042, "coupling_taken_at": "Rh_Si(-1)", "Sommerfeld_factor_at_300_K": 13.0}}, "agreement_between_methods": {"the_level_lies": {"in the gap's upper half": "HSE06, DD-r²SCAN, HISS and r²SCAN"}, "the_lower_barrier_on_the_curves_is": {"the electron's": "HSE06, DD-r²SCAN, HISS and r²SCAN"}, "the_electron's_capture_is": {"inverted": "HSE06, DD-r²SCAN, HISS and r²SCAN"}, "the_hole's_capture_is": {"inverted": "HSE06, DD-r²SCAN, HISS and r²SCAN"}, "range_of_λ_among_the_hybrids_as_percent_of_its_mean": 12}, "atoms_in_HSE06": {"orbital_that_takes_the_carrier": "By Löwdin's projections at x = 0.5 and one k-point, which can make like atoms differ, it has 35% on Rh1 (mostly d), 19% on C3 (mostly p) and 15% on C1 (mostly p), and 4% on the half of the atoms that is furthest from the defect.", "bonds_and_near_distances_that_change_most_Å_from_0_to_-1": ["Si2–C3 1.889 → 1.826", "Si3–C1 1.889 → 1.827", "C3–Rh1 1.985 → 2.039", "C1–Rh1 1.984 → 2.029", "C3–Si4 1.889 → 1.859", "Si1–C2 1.889 → 1.865"], "columns": "atom | place at x = 0, in Å from the defect's middle | move to x = 1, in Å | moments at x = 0 and 1, in μB | Bader charges likewise", "nearest_atoms": ["Rh1 | 0.00 0.00 0.00 | 0.00 -0.01 -0.02 | 0.41 0.90 | 0.52 0.45", "C1 | 1.61 -0.93 -0.70 | 0.08 0.01 0.01 | 0.03 0.10 | -2.24 -2.42", "C2 | 0.00 1.86 -0.70 | 0.01 0.02 -0.01 | 0.04 0.06 | -2.24 -2.33", "C3 | -1.61 -0.93 -0.70 | -0.08 0.00 0.01 | 0.03 0.12 | -2.24 -2.45", "C4 | 0.00 0.00 2.06 | 0.00 -0.02 -0.01 | 0.15 0.13 | -2.45 -2.50", "Si1 | 1.55 2.67 0.00 | -0.01 -0.02 -0.01 | 0.01 0.03 | 2.84 2.84", "Si2 | -3.09 0.01 0.00 | -0.01 -0.01 0.00 | 0.01 0.04 | 2.84 2.86", "Si3 | 3.09 0.01 0.00 | 0.01 -0.01 0.00 | 0.01 0.04 | 2.84 2.86", "Si4 | -1.54 -2.68 0.00 | -0.02 0.03 0.00 | 0.01 0.02 | 2.84 2.84", "Si5 | -1.54 -0.89 -2.56 | -0.01 0.01 0.04 | 0.03 0.04 | 2.87 2.86"]}, "curves_in_HSE06": {"columns": "x | Q in u½Å | the cell's energy in eV above its own minimum, of Rh_Si(0) | of Rh_Si(-1). Brackets mark a point that the curve leaves out, as one charge's electrons are changing their state there or before it, and a dash one that wasn't obtained.", "points": ["-3.48 | -2.63 | 2.595 | –", "-2.54 | -1.92 | 1.396 | –", "-1.66 | -1.25 | 0.597 | –", "-0.79 | -0.60 | 0.138 | (0.594)", "0.00 | 0.00 | 0.000 | 0.231", "0.25 | 0.19 | 0.014 | 0.131", "0.50 | 0.38 | 0.056 | 0.058", "0.75 | 0.57 | 0.126 | 0.015", "1.00 | 0.75 | 0.225 | 0.000", "1.77 | 1.33 | (0.607) | 0.145", "2.56 | 1.93 | – | 0.609", "3.34 | 2.52 | – | 1.410", "4.15 | 3.13 | – | 2.611"]}, "host_crystal": {"primitive_cell_Å": ["3.0779 0.0000 0.0000", "-1.5390 2.6655 0.0000", "0.0000 0.0000 10.0772"], "supercell_matrix": [[0, 4, 0], [2, -1, -1], [-5, -2, 0]], "nearest_image_Å": 12.3, "means_over_directions_in_r²SCAN": {"optical_permittivity": 6.64, "static_permittivity": 10.0, "mean_longitudinal_optical_phonon_meV": 121}, "masses_of_one_band_and_valley_in_HSE06": {"electron": {"density_of_states": 0.35, "harmonic_mean": 0.34}, "hole": {"density_of_states": 1.6, "harmonic_mean": 0.68}}}, "run_times": ["HSE06 relaxation and search for lower electronic states in our DFT code, 3 runs (160 atoms): 26 to 43 s each on one H200.", "HSE06 in our DFT code: both charges' relaxations, the points of both curves, and the searches for lower electronic states (160 atoms): 265 s on one H200.", "HSE06 relaxation of the perfect supercell, and band edges in the primitive cell, in our DFT code (160 atoms): 12 s on one H200.", "HSE06 electron–phonon couplings with the band edges in our DFT code (160 atoms): 74 s on one H200.", "DD-r²SCAN in our DFT code: both charges' relaxations, the points of both curves, and the searches for lower electronic states (160 atoms): 383 s on one H200.", "DD-r²SCAN relaxation of the perfect supercell, and band edges in the primitive cell, in our DFT code (160 atoms): 13 s on one H200.", "HISS in our DFT code: both charges' relaxations, the points of both curves, and the searches for lower electronic states (160 atoms): 305 s on one H200.", "HISS relaxation of the perfect supercell, and band edges in the primitive cell, in our DFT code (160 atoms): 33 s on one H200.", "r²SCAN in our DFT code: both charges' relaxations, the points of both curves, and the searches for lower electronic states (160 atoms): 1,743 s on 32 vCPUs (AMD EPYC).", "r²SCAN relaxation of the perfect supercell, and band edges in the primitive cell, in our DFT code (160 atoms): 23 s on 32 vCPUs (AMD EPYC)."]}